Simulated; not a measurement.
{"material": "amorphous Ta₇₇Ga₁₄Si₉ oxide", "family": "optical oxide films and glasses", "design": {"base": "Ta", "second": "Si", "second_percent": 9, "third": "Ga", "third_percent": 14, "fourth": null, "fourth_percent": 0}, "nominal_atomic_percent": {"Ga": 4.22, "O": 69.83, "Si": 2.71, "Ta": 23.23}, "method": "One cell of this glass, which learned potentials quenched from the melt and DFT then relaxed. One cell's values scatter about the glass's. Springs kept the hot anions from pairing. So fast a quench leaves more disorder than a real glass has, and the composition may really crystallise or unmix. VASP then calculated the cells in r²SCAN+rVV10 at one k-point, without spin. A cell counts as relaxed if no force is over 0.15 eV/Å. A learned potential proposes how the ions follow a strain or a field, and directions in which it slides are pinned. That can leave one cell's modulus a fifth too high. The moduli are Voigt's averages, an upper bound. Neighbours are counted within 1.32 times the cation's usual distance to its three nearest anions, and their means are over the cations. The mean bond length averages each kind of bond's median. The formation energy is from the elements' crystals and molecules, whose runs had their own cutoff and k-meshes, with no correction. The electrons' responses are plain r²SCAN's. The spectrum is of independent electrons on a finer mesh, with the empty bands raised by HSE06's shift. Tauc's line is fitted where α is 30,000 to 200,000 per cm, and no gap is given where it ends well below the cells' lowest transitions. The index is at 633 nm, from ε∞ in a finite field, with that spectrum's dispersion.", "check_against_measurements": {"summary": "Against measurements on dense films and bulk glasses of oxides and oxynitrides, this method's mean error, and its root-mean-square error in a change, were: density 1% low and 5% (45 cases); Young's modulus 18% low and 21% (29 cases); index 1% high and 3% (34 cases); dielectric constant κ 3% low and 37% (76 cases); Tauc gap 13% low and 23% (31 cases, and 1 with no value). Over amorphous materials of all sorts, they were 1% high and 2% for 50 bond lengths, and 1% high and 13% for 53 coordination numbers. No formation energy or thermal conductivity was compared.", "properties": {"density": {"bar": "met", "least_change_taken_as_resolved": "12%"}, "Young's modulus": {"bar": "missed, with an error in a change of 21% (23% among films), against a bar of 11% and 64% for predicting no change", "least_change_taken_as_resolved": "26%"}, "refractive index": {"bar": "missed, with an error in a change of 4.1% among films, against a bar of 3.5% and 19% for predicting no change", "least_change_taken_as_resolved": "7%"}, "dielectric constant κ": {"bar": "missed, with an error in a change of 37% (45% among films), against a bar of 15% and 90% for predicting no change", "least_change_taken_as_resolved": "57%"}, "Tauc gap": {"bar": "missed, with an error in a change of 23%, against a bar of 9% and 39% for predicting no change", "least_change_taken_as_resolved": "26%"}, "mean bond length": {"bar": "missed, with an error in a change of 2.7% among films, against a bar of 2% and 22% for predicting no change", "least_change_taken_as_resolved": "4%"}, "mean coordination number": {"bar": "missed, with an error in a change of 13% (15% among films), against a bar of 10% and 69% for predicting no change", "least_change_taken_as_resolved": "17%"}}}, "atoms_in_the_cell": {"Ga": 4, "O": 72, "Si": 3, "Ta": 24}, "density_g_per_cm3": 6.564, "youngs_modulus_gpa": 88.154, "mean_coordination": 5.387, "mean_bond_length_angstrom": 1.94, "formation_energy_ev_per_atom": -2.895, "static_dielectric_constant": 14.412, "refractive_index": 1.972, "tauc_gap_ev": 4.742, "bulk_modulus_gpa": 66.54, "shear_modulus_gpa": 34.457, "electronic_dielectric_constant": 3.746, "hse06_gap_between_levels_at_gamma_ev": 4.726, "failures": [], "structure_from_the_learned_potential": {"cubic_cell_side_angstrom": 11.491, "positions_angstrom": {"Ga": [[5.997, 3.206, 8.051], [9.413, 2.305, 7.332], [0.615, 4.227, 2.491], [10.813, 0.235, 4.755]], "O": [[7.216, 9.146, 4.407], [11.103, 8.27, 10.585], [3.865, 9.671, 7.802], [9.232, 4.094, 5.341], [11.219, 1.086, 1.364], [9.223, 9.205, 7.193], [4.472, 8.436, 3.393], [2.164, 5.243, 2.608], [1.493, 2.781, 1.792], [4.888, 10.696, 1.732], [1.843, 2.338, 9.527], [4.767, 1.937, 7.664], [2.214, 10.468, 2.755], [9.4, 11.166, 3.679], [6.039, 3.295, 9.838], [7.409, 6.327, 5.021], [7.824, 3.26, 7.453], [10.877, 3.2, 7.949], [10.326, 7.972, 2.067], [9.575, 2.283, 3.139], [10.046, 6.325, 3.976], [1.864, 7.903, 2.174], [6.288, 4.316, 1.111], [10.73, 5.652, 9.599], [2.3, 0.128, 7.201], [5.114, 5.914, 3.422], [5.684, 4.851, 7.283], [0.395, 9.957, 0.595], [2.192, 0.753, 0.487], [9.444, 10.841, 0.557], [6.032, 8.621, 8.468], [8.998, 6.342, 0.447], [4.055, 6.875, 0.934], [5.404, 7.582, 5.997], [10.13, 1.794, 5.618], [0.698, 7.574, 8.139], [3.581, 10.442, 5.25], [6.637, 3.984, 5.048], [11.378, 10.009, 8.688], [3.65, 1.06, 2.983], [8.908, 9.969, 9.703], [1.815, 5.172, 9.272], [11.401, 3.44, 11.084], [7.732, 11.3, 6.152], [6.531, 11.126, 8.868], [0.735, 0.963, 3.915], [2.464, 7.62, 10.481], [11.428, 7.457, 5.818], [8.606, 4.041, 10.688], [7.426, 0.442, 2.515], [9.181, 0.729, 8.197], [10.555, 4.828, 1.733], [3.844, 0.158, 9.524], [0.483, 6.328, 0.267], [4.64, 9.009, 10.776], [5.885, 1.604, 0.466], [8.128, 4.734, 2.824], [2.624, 6.859, 4.683], [9.464, 5.849, 6.885], [1.809, 9.001, 6.477], [7.303, 6.48, 7.749], [5.662, 2.662, 3.027], [0.956, 5.236, 6.627], [5.666, 11.36, 4.087], [8.461, 1.964, 0.613], [7.404, 7.328, 2.644], [3.452, 6.696, 7.42], [2.321, 2.908, 7.141], [4.847, 6.611, 9.765], [11.411, 3.949, 4.288], [11.282, 0.534, 10.265], [11.274, 10.476, 5.913]], "Si": [[10.052, 3.0, 4.456], [4.035, 7.461, 10.902], [2.877, 10.2, 6.644]], "Ta": [[8.988, 6.422, 2.327], [5.571, 0.95, 2.152], [6.348, 4.377, 3.25], [1.108, 3.827, 8.15], [7.507, 10.938, 4.363], [7.015, 3.171, 11.391], [10.697, 5.652, 5.548], [8.232, 10.667, 8.097], [5.462, 6.876, 7.915], [3.23, 6.71, 2.7], [6.157, 7.526, 4.291], [7.631, 5.061, 6.458], [0.332, 8.132, 1.061], [11.102, 9.082, 7.097], [1.975, 7.004, 6.396], [1.854, 0.949, 2.414], [10.152, 4.939, 11.243], [3.115, 1.42, 8.297], [0.848, 6.755, 9.832], [10.641, 10.212, 10.552], [3.939, 10.296, 3.372], [0.745, 1.76, 11.281], [4.99, 10.069, 9.253], [9.328, 0.805, 1.74]]}}, "structure_relaxed_by_dft": {"cubic_cell_side_angstrom": 11.401, "positions_angstrom": {"Ga": [[5.889, 3.275, 7.952], [9.236, 2.111, 7.39], [0.583, 4.161, 2.44], [10.695, 0.232, 4.748]], "O": [[7.216, 9.069, 4.131], [11.059, 8.151, 10.476], [3.902, 9.572, 7.847], [9.152, 4.085, 5.301], [11.164, 0.98, 1.415], [9.13, 8.973, 7.153], [4.429, 8.359, 3.332], [2.136, 5.171, 2.523], [1.478, 2.735, 1.73], [4.806, 10.621, 1.719], [1.798, 2.336, 9.504], [4.657, 2.012, 7.516], [2.103, 10.362, 2.819], [9.309, 11.077, 3.634], [5.909, 3.367, 9.746], [7.277, 6.219, 4.937], [7.731, 3.235, 7.429], [10.696, 3.045, 7.966], [10.215, 7.899, 2.028], [9.534, 2.265, 3.103], [9.938, 6.28, 3.918], [1.874, 7.85, 2.14], [6.278, 4.319, 1.103], [10.887, 5.403, 9.375], [2.286, 0.09, 7.121], [5.022, 5.849, 3.426], [5.681, 4.969, 7.212], [0.368, 9.875, 0.57], [2.203, 0.688, 0.504], [9.314, 10.727, 0.543], [6.275, 8.913, 8.298], [8.956, 6.305, 0.34], [4.114, 6.844, 0.922], [5.464, 7.73, 5.916], [9.945, 1.752, 5.611], [0.721, 7.484, 8.071], [3.659, 10.284, 5.264], [6.6, 3.846, 5.044], [11.276, 9.921, 8.611], [3.565, 1.02, 3.016], [8.782, 9.679, 9.657], [2.001, 5.137, 9.235], [11.3, 3.369, 11.018], [7.522, 11.003, 6.158], [6.486, 11.272, 9.072], [0.71, 1.043, 3.98], [2.551, 7.656, 10.41], [11.387, 7.386, 5.721], [8.546, 4.007, 10.504], [7.347, 0.533, 2.517], [8.959, 0.489, 8.117], [10.437, 4.783, 1.661], [3.751, 0.268, 9.465], [0.51, 6.239, 0.229], [4.724, 9.08, 10.797], [5.807, 1.614, 0.445], [8.121, 4.612, 2.819], [2.62, 6.749, 4.628], [9.419, 5.817, 6.839], [1.847, 8.888, 6.454], [7.327, 6.551, 7.673], [5.496, 2.711, 2.981], [0.918, 5.191, 6.652], [5.593, 11.301, 4.041], [8.406, 1.972, 0.57], [7.28, 7.133, 2.538], [3.543, 6.698, 7.331], [2.085, 2.904, 7.126], [4.976, 6.82, 9.645], [11.323, 3.918, 4.265], [11.131, 0.519, 10.2], [11.166, 10.318, 5.819]], "Si": [[9.953, 2.96, 4.449], [4.129, 7.532, 10.85], [2.925, 10.065, 6.653]], "Ta": [[8.934, 6.304, 2.244], [5.481, 0.975, 2.144], [6.322, 4.356, 3.271], [0.942, 3.842, 8.261], [7.431, 10.864, 4.328], [6.932, 3.16, 11.27], [10.642, 5.597, 5.481], [7.94, 10.309, 8.095], [5.546, 7.059, 7.792], [3.216, 6.626, 2.668], [6.107, 7.498, 4.153], [7.609, 5.028, 6.409], [0.329, 8.063, 1.041], [10.988, 8.951, 7.03], [2.007, 6.909, 6.367], [1.755, 0.904, 2.432], [10.092, 4.893, 11.052], [3.01, 1.486, 8.147], [1.011, 6.699, 9.76], [10.503, 10.088, 10.427], [3.868, 10.231, 3.366], [0.768, 1.692, 11.2], [4.968, 10.203, 9.3], [9.234, 0.786, 1.712]]}}, "run_times": ["melt and quench on the learned potential PET-MAD-S 1.6 (with VASP's single points, to correct its pressure), 6 runs (99 to 103 atoms): 8,475 to 10,107 s each on 4 vCPUs (AMD EPYC).", "r²SCAN+rVV10 relaxation in VASP, 6 runs (99 to 103 atoms): 929 to 3,738 s each on 16 vCPUs (AMD EPYC).", "r²SCAN response to a field in VASP, 4 runs (99 to 103 atoms): 1,992 to 4,101 s each on 16 vCPUs (AMD EPYC).", "r²SCAN+rVV10 force constants in VASP, 4 runs (99 to 103 atoms): 974 to 1,480 s each on 16 vCPUs (AMD EPYC, Intel Xeon).", "r²SCAN+rVV10 elastic constants in VASP, 6 runs (99 to 103 atoms): 1,611 to 2,507 s each on 16 vCPUs (AMD EPYC, Intel Xeon).", "HSE06 levels in VASP, 4 runs (99 to 103 atoms): 257 to 446 s each on 16 vCPUs (AMD EPYC).", "r²SCAN optical spectrum in VASP, 4 runs (99 to 103 atoms): 613 to 1,357 s each on 16 vCPUs (AMD EPYC, Intel Xeon).", "r²SCAN response to a field in VASP (again, by damped steps, as the Born charges had missed their sum rule) (103 atoms): 5,213 s on 16 vCPUs (AMD EPYC)."]}